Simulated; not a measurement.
{"formula": "PtGeSe", "space_group": "Pca2_1", "property": "point defect", "of": {"defect": "I on Se's site"}, "method": {"name": "HSE06 supercell at one k-point, with the atoms held where r²SCAN left them after a search in PBEsol, and corrected for its size", "program": "VASP 6.6.1, with our DFT code for the band gap and the permittivities, and pydefect 0.10.1 for the correction", "known_error": "Twenty donors' levels were 0.13 eV from measured ones on average, but the eight deeper than 0.1 eV were 0.3 off and the worst 1.2."}, "notes": ["Charges from +1 to −1 were calculated, in a supercell of 48 atoms whose images lie 10.5 Å apart. There, at one mean-value k-point, away from Γ, VASP relaxed eight defect structures with PBEsol, and then, with r²SCAN, the best at each charge that the defect held. A relaxation stops, often at its first step in the second functional, once it is predicted to gain under 4 meV more in the first or 8 meV in the second, and that gain is counted. One that runs out of steps may have up to 50 meV left. The size correction (after Kumagai and Oba) uses a static permittivity of 23 to 26 by axis.", "Only the nearest neighbours are listed, so longer bonds may be left out.", "A shallow level's depth isn't the hybrid's own, since the model takes its mass and permittivity from the study in r²SCAN."], "caution": "Some of these results are doubtful; see the notes after them.", "structure": {"cell": {"a": 6.054, "b": 6.111, "c": 6.025}, "sites": [["Pt", "4a", -0.0095, 0.2605, 0], ["Ge", "4a", 0.1177, 0.6253, 0.1212], ["Se", "4a", 0.1166, 0.1368, 0.3886]], "relaxed_in": "r²SCAN", "starting_structure": "a measured one from the Crystallography Open Database"}, "values": {"host_band_gap_eV": 0.85, "stable_charges": [1, 0], "further_charges_may_be_stable": true, "transition_levels": [{"charges": "+1/0", "above_valence_band_eV": 0.85, "below_conduction_band_eV": 0.0, "kind": "shallow donor"}]}, "ground_state": {"method": "r²SCAN", "program": "our DFT code", "energy_above_hull_meV_per_atom": 0, "magnetic_order": "none"}, "notes_on_the_results": {"notes": ["VASP then ran HSE06 on two of the defect's structures and on the perfect cell, with the atoms held. Those are the states that were stable in r²SCAN or might become so, and the hybrid hasn't tested any other charge. The valence-band top is the perfect cell's highest level, moved by r²SCAN's step from its k-point to the true top, and the gap of 0.9 eV is HSE06's by our DFT code. These values leave out spin–orbit coupling, which hardly changes the ground state's gap.", "As the Fermi level rises through the gap, the defect's charge goes from +1 to 0. (+1/0) is shallow: no deeper state of its electron was found, and a hydrogen-like model with a calculated band mass of 0.19 free-electron masses binds it by under 0.01 eV. No negative state was found to be stable in the gap.", "Counting from the valence-band top, the study from r²SCAN's energies, in the same gap, has (+1/0) shallow, under 0.01 eV from the conduction-band bottom by a hydrogen-like model.", "At a charge of +1, it has 3 Pt at 2.65 to 2.69 Å and 1 Ge at 2.71 Å, where Se had 1 Ge at 2.47 Å and 3 Pt at 2.58 to 2.60 Å.", "In HSE06 some of the charge is in a band at a charge of 0, so that state is left out.", "This method can miss carriers that trap themselves on low-spin Co in its oxides, so it may miss one on Pt here, and a shallow level may in truth be deep. At a charge of −1 the extra electrons spread widely from each of the search's usual starting structures that settled in PBEsol, whose conduction band lies too low. So four distorted starting structures were relaxed again at a k-point where that band lies 0.17 eV higher. None gave a settled structure with those electrons localised in the gap. A DX centre isn't ruled out.", "These further numbers aren't settled. A state at a charge of 0 isn't counted, since some of the charge is in a band. If it is counted, then by HSE06's own states, at +1 and 0, (+1/0) lies 0.32 eV inside the conduction band. The energy of so spread an electron depends on the cell. At its one k-point, the perfect crystal's lowest empty level lies 0.54 eV above the conduction-band bottom, and the electron gains up to 0.15 eV by exchange with itself.", "The remaining notes are on the crystal's structure and ground state.", "At its size, the gap in r²SCAN is typically 20 to 40% too narrow, by our tests, and can be under half the real one."]}, "run_times": {"this_property": ["Our DFT code, HSE06 single point with band energies (12 atoms, 5×5×5 k-mesh, bands at 6 k-points): 4.4 min on 16 vCPUs (AMD EPYC).", "Our DFT code, HSE06 single point (12 atoms, 5×5×5 k-mesh): 2.8 min on 16 vCPUs (AMD EPYC).", "Our DFT code, r²SCAN single point with band energies (12 atoms, 5×5×5 k-mesh, bands at 4 k-points): 18 s on 4 vCPUs (AMD EPYC).", "Our DFT code, r²SCAN DFPT Γ-point phonons, permittivity and Born charges with their ground state (12 atoms, 96 k-points, 8×8×8 k-mesh for the density and further k-points of its own for the field's response): 3.2 min on 16 vCPUs (AMD EPYC).", "pydefect, finite-size charge corrections, 8 runs: 2 to 3 s each on 4 vCPUs, summing to 17 s.", "Its runs, timed or not, include those on the perfect crystal, and the semilocal search for the defect's structures."]}}